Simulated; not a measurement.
{"molecule": "YCl3(NCMe)", "what": "The cross section and rate for the ionisation of (acetonitrile)trichloroyttrium by electrons, with its polarisability, in the gas", "formula": "C2H3Cl3NY", "ligands": {"NCMe": "acetonitrile"}, "about": "Each species is calculated as one molecule in vacuum, in its lowest form found. Molecules are chosen to fill series, and some have never been made.", "series": ["The ions of MCl3(NCMe), in the gas", "The ions of YCl3L (L neutral), in the gas"], "method": {"structure": "The lowest form found of the neutral, a singlet, from starts that the learned potential OrbMol-v2 proposed. It was relaxed in ωB97X-D3(BJ), in PySCF.", "cross_section": "The binary-encounter-Bethe (BEB) model of Kim and Rudd (Phys. Rev. A 50, 3954), a formula with no fitted constant, on the binding and kinetic energies of Hartree–Fock orbitals from PySCF 2.15.1. Those are in def2-TZVP. The level with the largest share (95%) of the orbital that ωB97X-D3(BJ)'s ion lacks is moved to ωB97M-V's vertical ionisation energy, as is any that lies above that, and the others keep Hartree–Fock's energies, which are often too deep. The rates depend strongly on those levels, so they're rougher than the peak. It's the total over all the ions that a collision gives, but leaves out excitation followed by autoionisation. Orbitals of like energies are listed together. Atoms beyond Ne have that basis uncontracted, and SBKJC core potentials, after Huo and Kim (Chem. Phys. Lett. 319, 576). Ionisation from those cores is left out.", "on_G₀W₀'s_levels": "The same sum, on ωB97X-D3(BJ)'s orbitals in that basis, with their binding energies from PySCF's G₀W₀ (density-fitted, by analytic continuation), and with no level moved. Each estimates a band of the photoelectron spectrum, without spin–orbit coupling, though beyond about 20 eV a real band often breaks up into satellites. Levels that DFT puts deeper than 40 eV only keep DFT's energies, and are marked so. A level's make-up is Löwdin's, in the free atoms' orbitals.", "dipole_and_polarisability": "ωB97M-V without its VV10 term, in PySCF, with all electrons in x2c-TZVPPall and diffuse functions. The polarisability is the electronic part alone, from the dipole in small static fields."}, "checks_against_measurements": ["On 1 measured peak cross section of a transition metal's compound, BEB on Hartree–Fock's levels is off by 0.30 Å² (2.0%), but that is too few to judge. BEB on G₀W₀'s levels is off by 9.7%.", "The rates, and the cross sections away from the peak, aren't checked.", "On 23 measured first photoelectron bands of transition metals' compounds (mostly closed shells), G₀W₀ is off by a mean of 0.25 eV (2.6%) and at most 0.7 eV, which passes the limit of 5% that was set beforehand. Their deeper levels aren't checked.", "On 16 measured polarisabilities (of hydrides, halides, three metallocenes and OsO4), ωB97M-V is off by a mean of 0.31 Å³ (3.6%), which passes the limit of 6% that was set beforehand, as do its trends. It had no case like this one, so this counts as unchecked."], "vertical_ionisation_energy_eV": {"ωB97M-V": 10.62, "PBE0-D3(BJ)": 10.02, "r²SCAN-D4": 9.72, "B2GP-PLYP-D3(BJ)": 10.41, "CCSD(T)": 10.75}, "Hartree–Fock_orbitals_[binding_eV,kinetic_eV,electrons]": [[11.4, 22.7, 2, "moved to the ionisation energy"], [11.8, 22.1, 10], [12.4, 24.3, 4], [12.9, 23.1, 2], [15.3, 37.8, 4], [18.8, 27.3, 4], [18.8, 48.9, 2], [21.0, 43.1, 2], [27.6, 16.7, 4], [28.0, 14.8, 2], [30.2, 38.7, 2], [35.7, 53.6, 2], [36.4, 34.6, 4], [36.6, 43.7, 2], [61.5, 24.4, 2], [309.2, 435.8, 4], [426.0, 601.9, 2]], "BEB_cross_section_Å²": {"12 eV": 0.309, "15 eV": 3.0, "20 eV": 7.41, "30 eV": 13.3, "50 eV": 18.1, "70 eV": 19.1, "100 eV": 18.5, "200 eV": 14.5, "500 eV": 8.41, "1000 eV": 5.08}, "its_peak": {"eV": 72, "Å²": 19.1}, "BEB_rate_coefficient_for_Maxwellian_electrons_m³_per_s": {"kT = 2 eV": {"value": 3.9e-16, "with_the_methods'_highest_and_lowest_ionisation_energies": [3.8e-16, 4.7e-16]}, "kT = 3 eV": {"value": 3.7e-15, "with_the_methods'_highest_and_lowest_ionisation_energies": [3.6e-15, 4.1e-15]}, "kT = 5 eV": {"value": 2.6e-14, "with_the_methods'_highest_and_lowest_ionisation_energies": [2.5e-14, 2.7e-14]}, "kT = 10 eV": {"value": 1.3e-13, "with_the_methods'_highest_and_lowest_ionisation_energies": [1.3e-13, 1.4e-13]}}, "on_G₀W₀'s_levels": {"G₀W₀_levels_[binding_eV,kinetic_eV,electrons,make-up]": [[10.8, 23.1, 2, "100% Cl 3p"], [11.1, 22.5, 10, "93% Cl 3p"], [11.6, 24.2, 4, "85% Cl 3p"], [12.0, 23.3, 2, "89% Cl 3p"], [14.8, 39.2, 4, "50% N 2p, 36% C 2p"], [16.7, 51.0, 2, "56% N 2p"], [17.9, 28.1, 4, "63% C 2p, 24% H 1s"], [19.3, 42.1, 2, "48% C 2p"], [23.3, 15.9, 6, "89% Cl 3s"], [26.9, 40.1, 2, "47% C 2s, 25% C 2p"], [31.0, 61.7, 2, "40% N 2s, 28% C 2s"], [33.0, 35.4, 6, "96% Y 4p"], [54.4, 24.5, 2, "98% Y 4s", "DFT's"], [282.9, 435.3, 4, "99% C 1s", "DFT's"], [394.5, 601.3, 2, "99% N 1s", "DFT's"]], "BEB_cross_section_Å²": {"12 eV": 0.791, "15 eV": 4.0, "20 eV": 8.89, "30 eV": 15.4, "50 eV": 20.5, "70 eV": 21.4, "100 eV": 20.5, "200 eV": 15.9, "500 eV": 9.18, "1000 eV": 5.52}, "its_peak": {"eV": 69, "Å²": 21.4}, "BEB_rate_coefficient_for_Maxwellian_electrons_m³_per_s": {"kT = 2 eV": 5.5e-16, "kT = 3 eV": 4.8e-15, "kT = 5 eV": 3.2e-14, "kT = 10 eV": 1.6e-13}, "agreement": "Its first level, at 10.78 eV, is 1% above ωB97M-V's vertical ionisation energy without its spin–orbit shift. Its peak is 12% above that on Hartree–Fock's levels, and its rate at kT = 3 eV is 31% above theirs."}, "in_ωB97M-V": {"dipole_moment_D": 10.13, "mean_polarisability_Å³": 16.4}, "atoms_in_ωB97X-D3(BJ)_Å": "Y 0.000 0.000 0.000; Cl -1.660 -0.948 -1.541; Cl 2.366 -0.432 -0.492; Cl -0.549 2.126 1.098; C -0.577 -3.136 3.854; C -0.417 -2.217 2.739; N -0.289 -1.496 1.861; H -1.640 -3.304 4.032; H -0.090 -4.081 3.613; H -0.119 -2.703 4.744", "run_times": ["ωB97X-D3(BJ) relaxations of a neutral species, with its vibrations, and its single points in four functionals and with spin–orbit coupling, and its ions at that structure, its Hartree–Fock orbitals and its dipole in small fields, in PySCF (10 atoms): 910 s on 8 vCPUs (AMD EPYC).", "ωB97X-D3(BJ) single points of a neutral and its cation, with the neutral's Hartree–Fock orbitals and G0W0 levels, in PySCF (10 atoms): 336 s on 8 vCPUs (AMD EPYC)."]}